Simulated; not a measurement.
{"formula": "Y4SiTe2Se", "space_group": "P2/m", "property": "band gap", "method": {"name": "HSE06, without phonons or spin–orbit coupling, but for the values that name the coupling", "program": "dft", "known_error": "In our tests HSE06 closed several narrow gaps, of up to 0.3 eV, and an optical one of 0.75 eV. A zero can also be false where the real crystal has a lower symmetry."}, "notes": ["The calculation keeps the crystal's symmetry, so it could miss a gap that needs orbitals or charges to order, or atoms to pair."], "structure": {"cell": {"a": 7.254, "b": 4.186, "c": 7.441, "beta": 108.98}, "sites": [["Y", "2m", 0.2493, 0, 0.7802], ["Y", "2n", 0.2308, 0.5, 0.2183], ["Si", "1a", 0, 0, 0], ["Te", "1f", 0, 0.5, 0.5], ["Te", "1g", 0.5, 0, 0.5], ["Se", "1e", 0.5, 0.5, 0]], "relaxed_in": "r²SCAN+rVV10", "starting_structure": "a calculated one from the Alexandria database"}, "values": {"band_gap_eV": 0.0, "band_gap_with_spin_orbit_eV": 0.0}, "ground_state": {"method": "r²SCAN+rVV10", "program": "dft", "energy_above_hull_meV_per_atom": 0, "band_gap_eV": 0.0, "band_gap_with_spin_orbit_eV": 0.0, "magnetic_order": "none"}, "notes_on_the_results": {"notes": ["When HSE06 is made self-consistent with spin–orbit coupling, there is still no gap."]}, "run_times": {"this_property": ["HSE06 single point with band energies (8 atoms, 80 k-points, bands at 8 k-points): 24 s on 16 vCPUs (AMD EPYC).", "r²SCAN+SOC single point with band energies (8 atoms, 120 k-points, with a search for the band edges over many further k-points): 14 s on 16 vCPUs (AMD EPYC).", "HSE06+SOC single point with band energies (8 atoms, 80 k-points, bands at 1 k-point): 93 s on 32 vCPUs (AMD EPYC).", "r²SCAN single point (8 atoms, 48 k-points): 6 s on 4 vCPUs (AMD EPYC).", "r²SCAN single point (8 atoms, 420 k-points): 9 s on 16 vCPUs (AMD EPYC).", "r²SCAN single point with band energies (8 atoms, 240 k-points, bands at 299 k-points): 14 s on 16 vCPUs (AMD EPYC).", "Together these used 66 vCPU-minutes."]}}